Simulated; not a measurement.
{"formula": "RbBiGeS4", "space_group": "P2_1/c", "property": "relaxed structure and ground state", "method": {"name": "vdW-DF2", "program": "VASP 6.6.1", "in_general": "The crystal is relaxed with density functional theory in VASP, a plane-wave PAW code, using vdW-DF2, a nonlocal van der Waals functional, with spin. DFT starts from a learned potential's guess (PET-MAD or PET-OMat) where that lies near the starting structure, and from the starting structure too where the guess goes far. A few collinear magnetic orders are tried wherever a moment survives, and the relaxation keeps the starting symmetry unless such an order lowers it. All this is at 0 K, for perfectly ordered crystals, without zero-point energy, spin–orbit coupling or a Hubbard U. VASP gives the energies, forces and stresses, and our own optimiser moves the atoms and the cell, with the stress corrected for the finite cutoff.", "caveats": ["Spin–orbit coupling, which is left out, may narrow this gap. In our tests on 266 insulators with bismuth, pooled over methods from PBE and r²SCAN to hybrids and G₀W₀, it took 0.45 eV off the gap in the median, and up to 1.7."]}, "structure": {"cell": {"a": 6.933, "b": 7.114, "c": 18.219, "beta": 108.23}, "sites": [["Rb", "4e", 0.2097, 0.243, 0.4652], ["Bi", "4e", 0.2589, 0.1776, 0.219], ["Ge", "4e", 0.2978, 0.7319, 0.8455], ["S", "4e", 0.0847, 0.7353, 0.4174], ["S", "4e", 0.0975, 0.6792, 0.7187], ["S", "4e", 0.4916, 0.5174, 0.1296], ["S", "4e", 0.499, 0.0092, 0.1416]], "relaxed_in": "vdW-DF2", "starting_structure": "a measured one from the Crystallography Open Database", "before_relaxation": {"space_group": "P2_1/c", "cell": {"a": 6.586, "b": 6.856, "c": 17.981, "beta": 109.07}, "sites": [["Rb", "4e", 0.2097, 0.2431, 0.4646], ["Bi", "4e", 0.2653, 0.1829, 0.2193], ["Ge", "4e", 0.2988, 0.7263, 0.8437], ["S", "4e", 0.087, 0.7398, 0.4152], ["S", "4e", 0.0954, 0.6712, 0.719], ["S", "4e", 0.4796, 0.521, 0.1309], ["S", "4e", 0.4964, 0.0103, 0.1426]]}}, "values": {"volume_Å3_per_atom": 30.48, "density_g_per_cm3": 3.85, "formation_energy_eV_per_atom": -0.706, "band_gap_eV": 1.87, "least_direct_gap_eV": 1.91, "magnetic_order": "none"}, "measured": ["Measured at 153 K: a = 6.586 Å, b = 6.856 Å, c = 17.981 Å and β = 109.07° (Yao et al., Inorganic Chemistry, 2002; COD 4319064). The relaxed volume is 11.2% larger. In the measured cell, the relaxed fractional coordinates put every atom within 0.10 Å of its measured place."], "notes_on_the_results": {"notes": ["Relaxed RbBiGeS₄: space group P2_1/c, 28 atoms in the primitive cell, 30.48 Å³ per atom, 3.85 g/cm³", "Neighbours: Rb has 8 S at 3.39 to 3.75 Å. Bi has 5 S at 2.77 to 3.19 Å [2 more S at 3.49 to 3.57 Å]. Ge has 4 S at 2.25 to 2.32 Å [GeS₄ tetrahedron, angles 103 to 118°]. S1 has 1 Ge at 2.27 Å, 1 Bi at 2.88 Å (Ge–S–Bi 92°) and 3 Rb (1 at 3.39, 1 at 3.65 and 1 at 3.75 Å). S2 has 1 Ge at 2.32 Å, 2 Bi at 2.77 and 3.19 Å and 1 Rb at 3.41 Å. S3 and S4 have 1 Ge at 2.25 to 2.29 Å, 1 Bi at 2.77 to 2.99 Å (Ge–S–Bi 88 to 93°) and 2 Rb at 3.48 to 3.73 Å. The shortest Bi–Ge distance is 3.67 Å.", "Formation energy: −0.706 eV per atom, from bcc Rb (space group Im-3m), rhombohedral Bi (space group R-3m), Ge (space group Fd-3m) and orthorhombic S₈ (space group Fddd).", "Magnetism: no moments survive from a start with parallel spins.", "Band gap (vdW-DF2): 1.87 eV, indirect, from Γ to the zone-boundary point k = (0.5, 0, 0). The least direct gap is 1.91 eV, at the zone-boundary point k = (0.5, 0, 0). Spin–orbit coupling, which is left out, may narrow this gap. In our tests on 266 insulators with bismuth, pooled over methods from PBE and r²SCAN to hybrids and G₀W₀, it took 0.45 eV off the gap in the median, and up to 1.7. Here k is in the reciprocal axes of the conventional cell."]}, "run_times": {"this_calculation": ["VASP, vdW-DF2 single point, 2 runs (28 atoms): 2.6 min (9 k-points, spin-polarised, light settings) and 8.0 min (32 k-points) on 32 vCPUs (AMD EPYC).", "The learned potential PET-OMat, finite-difference Hessian to precondition DFT's relaxation (28 atoms): 12 s on 4 vCPUs (AMD EPYC).", "VASP, vdW-DF2 relaxation (28 atoms, 9 k-points, 9 steps): 19 min on 32 vCPUs (Intel Xeon).", "VASP, vdW-DF2 single point with band energies (28 atoms, 12 k-points, bands at 84 k-points): 30 min on 32 vCPUs (AMD EPYC).", "Together these used 32 vCPU-hours."]}}